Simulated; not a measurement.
{"formula": "K6FeF12", "space_group": "R-3", "property": "band gap", "method": {"name": "HSE06, without phonons or spin–orbit coupling", "program": "dft", "known_error": "In our tests on 44 magnetic insulators of 3d metals, HSE06 missed the measured gap, mostly an edge of absorption, by 0.7 eV on average, and was usually too wide."}, "notes": ["Those differ slightly, which adds to the error of any difference between the runs, and can by itself fail a check.", "Coordinates of k are in the reciprocal axes of the conventional cell.", "The remaining notes are on the crystal's structure and ground state.", "r²SCAN+U can choose the wrong magnetic order, or give one to a crystal that really has none."], "caution": "The crystal's structure or ground state is in some doubt; see the notes after the results.", "structure": {"cell": {"a": 10.874, "c": 10.202}, "sites": [["K", "18f", 0.0569, 0.4841, 0.327], ["Fe", "3a", 0, 0, 0], ["F", "18f", 0.0355, 0.1648, 0.8944], ["F", "18f", 0.0682, 0.4935, 0.059]], "relaxed_in": "r²SCAN+U (U = 2.5 eV on Fe)", "starting_structure": "a calculated one from the Alexandria database"}, "values": {"band_gap_eV": 2.34, "gap_type": "direct", "valence_top_at": "zone-boundary point k = (0, 1, 0.5)", "conduction_bottom_at": "zone-boundary point k = (0, 1, 0.5)", "least_direct_gap_eV": 2.34, "sizes_of_the_largest_moments_within_atomic_spheres_μB": {"Fe": 4.14, "F": 0.48}}, "ground_state": {"method": "r²SCAN+U", "program": "dft", "energy_above_hull_meV_per_atom": 45, "band_gap_eV": 0.66, "magnetic_order": "ferrimagnetic", "kind_of_order_is_decided_in_this_method": false}, "notes_on_the_results": {"notes": ["Both edges belong to the majority spin.", "The valence bands are as high at the zone-boundary point k = (0.5, 0.5, 0), to within 0.01 eV.", "The remaining notes are on the crystal's structure and ground state.", "The magnetic order is undecided, since the lowest states are too close to rank with confidence."]}, "run_times": {"this_property": ["HSE06 single point with band energies (19 atoms, 3×3×3 k-mesh, bands at 3 k-points, spin-polarised): 3.0 min on 16 vCPUs (Intel Xeon).", "PBEsol+U single point (19 atoms, 2×2×2 k-mesh, spin-polarised): 17 s on 4 vCPUs (Intel Xeon).", "PBEsol+U single point (19 atoms, 2×2×2 k-mesh, spin-polarised): 5 s on 16 vCPUs (Intel Xeon).", "PBEsol+U search for the lowest filling of the orbitals (19 atoms, 2×2×2 k-mesh, spin-polarised, light settings): 13 s on 4 vCPUs (Intel Xeon).", "HSE06 single point with band energies (19 atoms, 3×3×3 k-mesh, bands at 3 k-points, spin-polarised): 3.7 min on 16 vCPUs (Intel Xeon).", "Together these used 1.8 vCPU-hours."]}}